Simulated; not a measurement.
{"formula": "SrNi4Sn2", "space_group": "I4/mcm", "property": "vacancy", "of": {"defect": "Ni vacancy", "charge": 0}, "method": {"name": "r²SCAN supercell, relaxed in a fixed cell", "program": "dft", "known_error": "In 25 pure metals the vacancy's energy was 0.3 eV from the measured one on average and up to 1.1 eV off; no alloy or metallic compound was checked, and of magnetic compounds only two oxides, whose O vacancies were 0.3 and 0.9 eV too high."}, "notes": ["It is in a supercell of 56 atoms that repeats every 11.0 Å.", "The values leave out spin–orbit coupling."], "caution": "Some of these results are doubtful; see the notes after them.", "structure": {"cell": {"a": 7.839, "c": 7.718}, "sites": [["Sr", "4a", 0, 0, 0.25], ["Ni", "16l", 0.1345, 0.6345, 0.1615], ["Sn", "8h", 0.3392, 0.8392, 0]], "relaxed_in": "r²SCAN", "starting_structure": "a calculated one from the Materials Project"}, "values": {"formation_energy_with_its_atom_put_in_its_element_eV": 0.46, "the_same_with_no_atom_moved_eV": 0.62, "element_as": "ferromagnetic fcc Ni (space group Fm-3m)", "change_of_net_moment_muB": 0.0}, "ground_state": {"method": "r²SCAN", "program": "dft", "energy_above_hull_meV_per_atom": 17, "magnetic_order": "none"}, "notes_on_the_results": {"notes": ["Relaxing moves the nearest atoms: 5 Ni by between 0.09 Å inwards and 0.19 Å outwards; 4 Sn by between 0.13 Å inwards and 0.09 Å outwards.", "The vacancy is set against the supercell relaxed without it, which lies 0.05 eV under the undistorted crystal. A learned potential (PET-OMat) gave DFT its first guess, and found no other low minimum by pushing the atoms around this vacancy.", "The crystal lies above a mixture that has elemental Ni, so Ni's chemical potential in it may be above the element's, which would raise the energy by as much."]}, "run_times": {"this_property": ["The learned potential PET-OMat, relaxations of a supercell with a vacancy (55 atoms, 1 defect position): 33 s on 16 vCPUs (AMD EPYC).", "r²SCAN relaxation in a fixed cell, 2 runs (16 k-points, 5 steps): 48 s (56 atoms) and 58 s (55 atoms) on 16 vCPUs (AMD EPYC).", "r²SCAN single point, 6 runs: from 11 s (14 atoms, 576 k-points) to 3.5 min (56 atoms, 144 k-points) on 16 vCPUs (AMD EPYC), summing to 9.6 min.", "r²SCAN single point (14 atoms, 4×4×4 k-mesh): 10 s on 4 vCPUs (AMD EPYC).", "Together these used 3.2 vCPU-hours.", "Its runs, timed or not, include those on the perfect crystal, but not any shared ones behind its element's energy."]}}